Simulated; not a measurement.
{"formula": "CaFe4O6", "space_group": "Cmcm", "property": "band gap", "method": {"name": "HSE06, without phonons or spin–orbit coupling", "program": "dft", "known_error": "In our tests on 44 magnetic insulators of 3d metals, HSE06 missed the measured gap, mostly an edge of absorption, by 0.7 eV on average, and was usually too wide."}, "notes": ["Those differ slightly, which adds to the error of any difference between the runs, and can by itself fail a check.", "Whether the gap is direct is judged in the zone of the magnetic cell, which is twice as large as the crystal's primitive cell and folds its bands.", "The remaining notes are on the crystal's structure and ground state.", "r²SCAN+U can choose the wrong magnetic order, or give one to a crystal that really has none."], "caution": "The crystal's structure or ground state is in some doubt; see the notes after the results.", "values": {"band_gap_eV": 1.47, "gap_type": "direct", "least_direct_gap_eV": 1.47, "sizes_of_the_largest_moments_within_atomic_spheres_μB": {"Fe": 3.92}}, "structure": {"cell": {"a": 3.057, "b": 10.132, "c": 15.07}, "sites": [["Ca", "4c", 0, 0.163, 0.25], ["Fe", "8f", 0, 0.0905, 0.633], ["Fe", "8f", 0, 0.3609, 0.5439], ["O", "4a", 0, 0, 0], ["O", "4c", 0, 0.8326, 0.25], ["O", "8f", 0, 0.2888, 0.085], ["O", "8f", 0, 0.4591, 0.657]], "relaxed_in": "r²SCAN+U (U = 2.5 eV on Fe)", "starting_structure": "a measured one from the Crystallography Open Database"}, "ground_state": {"method": "r²SCAN+U", "program": "dft", "energy_above_hull_meV_per_atom": 22, "band_gap_eV": 1.0, "magnetic_order": "antiferromagnetic"}, "notes_on_the_results": {"notes": ["The remaining notes are on the crystal's structure and ground state.", "The lowest calculated mixture of competing phases rests on the fitted energy of Fe, with which that metal's compounds are usually off by 0.1 eV for each of its atoms, and seldom by over 0.3. Alloys and other metal-rich compounds of Fe are left out in r²SCAN+U, and one of them might lower the mixture.", "In its magnetic order, a distortion shifts atoms by up to 0.02 Å, which is averaged out in the structure that is given."]}, "run_times": {"this_property": ["HSE06 single point with band energies (44 atoms, 16 k-points, bands at 1 k-point, spin-polarised): 94 s on 32 vCPUs (AMD EPYC).", "PBEsol+U single point, 2 runs (44 atoms, 9 k-points, spin-polarised): 20 to 38 s each on 4 vCPUs (Intel Xeon).", "PBEsol+U search for the lowest filling of the orbitals (44 atoms, 9 k-points, spin-polarised, light settings): 65 s on 16 vCPUs (AMD EPYC).", "HSE06 single point with band energies (44 atoms, 16 k-points, bands at 1 k-point, spin-polarised): 14 min on 32 vCPUs (AMD EPYC).", "Together these used 8.9 vCPU-hours."]}}